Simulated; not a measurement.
{"formula": "Cd3Mn2Te5", "space_group": "I-4m2", "property": "effective masses", "method": {"name": "r²SCAN+rVV10 without spin–orbit coupling or phonons, as the bare bands' conductivity masses, averaged over each edge's carriers at 300 K", "program": "The DFT code and BoltzTraP2 26.3.1", "known_error": "We have no test on magnets, whose masses depend strongly on the functional."}, "notes": ["A carrier's mass is the harmonic mean over directions.", "The distance to the next band is the least at one k-point, among the states within 0.1 eV of the edge.", "Spin–orbit coupling on its heavy atoms can change the masses markedly.", "The moments are held in their order, which a real crystal may have lost at 300 K. Another order, even of nearly the same energy, can halve or double a heavy mass.", "The remaining notes are on the crystal's structure and ground state.", "Without a U, the gap in r²SCAN+rVV10 of a compound with moments on an open d shell can be several times too narrow.", "With spin–orbit coupling a gap in r²SCAN+rVV10 is usually too narrow, so it needn't be nearer the real one than the gap without.", "r²SCAN+rVV10 can choose the wrong magnetic order, or give one to a crystal that really has none."], "caution": "The crystal's structure or ground state is in some doubt; see the notes after the results.", "structure": {"cell": {"a": 4.543, "c": 32.017}, "sites": [["Cd", "2a", 0, 0, 0], ["Cd", "4e", 0, 0, 0.1981], ["Mn", "4e", 0, 0, 0.401], ["Te", "2c", 0, 0.5, 0.25], ["Te", "4f", 0, 0.5, 0.0522], ["Te", "4f", 0, 0.5, 0.6459]], "relaxed_in": "r²SCAN+rVV10", "starting_structure": "a calculated one, made by putting other elements into a structure from the Materials Project or the Crystallography Open Database and relaxing it with the learned potential PET-OMat"}, "values": {"electron_mass_mₑ": 0.27, "electron_masses_by_direction_mₑ": {"in the ab plane": 0.24, "along c": 0.36}, "electron_density_of_states_mass_mₑ": 0.25, "effective_density_of_conduction_states_at_300_K_per_cm3": 3.2e+18, "distance_to_the_next_conduction_band_of_its_spin_eV": 0.2, "hole_mass_mₑ": 1.3, "hole_masses_by_direction_mₑ": {"in the ab plane": 1.3, "along c": 1.3}, "hole_density_of_states_mass_mₑ": 2.8, "effective_density_of_valence_states_at_300_K_per_cm3": 1.2e+20, "distance_to_the_next_valence_band_of_its_spin_eV": 0.0}, "ground_state": {"method": "r²SCAN+rVV10", "program": "dft", "energy_above_hull_meV_per_atom": 12, "magnetic_order": "antiferromagnetic"}, "notes_on_the_results": {"notes": ["The magnetic cell is twice as large as the crystal's primitive cell. That folds the bands, so the next band can be the same one, brought from another wavevector.", "The remaining notes are on the crystal's structure and ground state.", "The ground state's band edges weren't searched for again with spin–orbit coupling, so its gap with that may be too wide."]}, "run_times": {"this_property": ["r²SCAN+rVV10 single point with band energies, 6 runs (20 atoms, 60 k-points, spin-polarised): from 58 s (bands at 24 k-points) to 9.9 min (bands at 320 k-points) on 16 vCPUs, summing to 33 min.", "BoltzTraP2, band interpolation and Boltzmann transport (20 atoms, 18 bands, 641 irreducible k-points): 15 s on 4 vCPUs (AMD EPYC).", "Together these used 8.7 vCPU-hours."]}}